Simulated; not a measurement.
{"material": "amorphous Si₀.₇Zr₀.₃O₂ on monolayer WS₂", "family": "amorphous insulators on monolayer channels", "design": {"channel": "WS2", "host": "Si", "guest": "Zr", "share": 0.3, "nitrogen": 0}, "what": "one cell of amorphous Si₀.₇Zr₀.₃O₂", "formula": "Zr11O74Si26", "method": "Quenched from the melt with the learned potential PET-MAD, which also gave the vibrations, and relaxed with its cell in r²SCAN (our DFT code). The gap with vibrations is from one snapshot, so its difference from the gap at rest is noisy. A gap is at Γ. It passes over one filled level for every 20 anions, and up to as many empty ones that are spread over fewer than ten atoms. The optical permittivity is from r²SCAN in VASP.", "check_against_measurements": {"summary": "This method failed its check, against 20 barriers for holes by photoemission on MoS₂ and WS₂ of one or more layers. A change of insulator was 1.31 eV off (root mean square), where 0.5 was allowed and predicting no change gives 1.28. The values were 1.0 eV off, and the worst, one each of TiO₂ and ZnO, 2.5 eV. Three changes of channel on silica were 0.95 eV off, against 0.57. Six conduction edges by internal photoemission were from 0.4 eV too low to 1.4 eV too high. These figures are from before hydrogen was tethered to the anions in the melt. The channel's gap, which the barrier for electrons subtracts, is unchecked, as are the density, the permittivity and the bonds.", "properties": {}}, "caveats": ["By our own rule, a cell is partly crystallised if its cations' strongest Bragg peak is over half a perfect crystal's. Glassy ones have 0.15 to 0.4 of it, and some lie between.", "The hybrid's gaps of these glasses can miss those of real films by about 2 eV either way. Silica's is 9.9 eV against a measured 8.9 (Afanas'ev and Stesmans, 2000)."], "quench_ps": 13.8, "partly_crystallised": false, "density_g_cm3": 3.156, "optical_permittivity_zz": 2.754, "gap_ev": {"r2scan": 5.131, "hse06": 6.315, "dielectric_dependent_pbe0": 8.211, "dielectric_dependent_pbe0_with_vibrations": 7.758}, "cations": {"Si": {"anions_around": 4.0, "median_bond_angstrom": 1.624}, "Zr": {"anions_around": 6.091, "median_bond_angstrom": 2.104}}, "largest_force_left_ev_angstrom": 0.047, "structure_from_learned_potential": {"lattice_angstrom": [[11.559, 0.0, 0.0], [0.0, 11.559, 0.0], [0.0, 0.0, 11.559]], "sites_fractional": [["Zr", 0.9217, 0.7002, 0.1783], ["O", 0.8175, 0.0829, 0.2386], ["O", 0.0353, 0.9119, 0.4883], ["Si", 0.699, 0.1424, 0.2842], ["Si", 0.3701, 0.308, 0.8334], ["Zr", 0.9331, 0.9509, 0.3507], ["O", 0.0803, 0.1463, 0.9555], ["Si", 0.8726, 0.4869, 0.3625], ["Si", 0.1492, 0.7885, 0.033], ["O", 0.1514, 0.3128, 0.5762], ["Si", 0.5384, 0.3174, 0.2174], ["O", 0.2249, 0.7593, 0.9172], ["O", 0.3304, 0.3716, 0.7127], ["Si", 0.7776, 0.8669, 0.0569], ["Si", 0.3024, 0.5544, 0.4057], ["Si", 0.2816, 0.3646, 0.5815], ["O", 0.5985, 0.2401, 0.557], ["O", 0.038, 0.7086, 0.0481], ["Si", 0.5269, 0.7882, 0.7027], ["O", 0.0632, 0.2873, 0.7803], ["O", 0.0307, 0.8309, 0.7052], ["O", 0.8769, 0.8757, 0.1553], ["O", 0.5136, 0.6606, 0.1249], ["Si", 0.1914, 0.147, 0.2284], ["O", 0.9269, 0.2677, 0.6004], ["O", 0.6207, 0.7917, 0.8085], ["Si", 0.9209, 0.3928, 0.0205], ["O", 0.433, 0.6094, 0.4204], ["O", 0.1103, 0.9236, 0.0215], ["O", 0.3547, 0.2737, 0.5064], ["O", 0.4035, 0.9586, 0.204], ["O", 0.7895, 0.4686, 0.7091], ["O", 0.8347, 0.487, 0.502], ["O", 0.4151, 0.6391, 0.8998], ["Zr", 0.6133, 0.6196, 0.2731], ["Zr", 0.4512, 0.5193, 0.021], ["O", 0.4668, 0.0799, 0.6249], ["O", 0.5744, 0.481, 0.5422], ["O", 0.2621, 0.0275, 0.8857], ["O", 0.307, 0.4508, 0.314], ["Si", 0.0381, 0.3334, 0.6527], ["O", 0.6181, 0.0657, 0.3693], ["O", 0.8446, 0.3556, 0.9083], ["O", 0.0416, 0.7988, 0.2824], ["Zr", 0.6168, 0.88, 0.4301], ["Si", 0.8191, 0.6189, 0.9414], ["O", 0.6334, 0.6834, 0.4573], ["O", 0.7947, 0.9178, 0.9281], ["O", 0.1861, 0.2881, 0.2133], ["O", 0.4206, 0.856, 0.9799], ["Si", 0.172, 0.0452, 0.991], ["O", 0.6543, 0.3124, 0.7969], ["O", 0.4541, 0.3907, 0.9078], ["Si", 0.3418, 0.9732, 0.3259], ["O", 0.6539, 0.9084, 0.1008], ["O", 0.711, 0.5347, 0.9011], ["Zr", 0.4701, 0.1568, 0.4666], ["O", 0.0093, 0.4716, 0.6539], ["O", 0.9884, 0.0536, 0.6573], ["O", 0.2438, 0.8778, 0.3499], ["O", 0.2841, 0.1051, 0.3282], ["O", 0.7344, 0.4765, 0.3237], ["O", 0.5417, 0.3173, 0.3593], ["Si", 0.3627, 0.7668, 0.8935], ["O", 0.4279, 0.1829, 0.8027], ["O", 0.7517, 0.6867, 0.2315], ["O", 0.8087, 0.8603, 0.7155], ["O", 0.622, 0.208, 0.1837], ["O", 0.9541, 0.3739, 0.3592], ["Si", 0.8849, 0.5281, 0.6271], ["Si", 0.9093, 0.7625, 0.7222], ["Si", 0.7432, 0.4124, 0.8292], ["Zr", 0.9272, 0.2281, 0.2791], ["O", 0.4329, 0.9788, 0.4309], ["O", 0.3046, 0.4687, 0.0935], ["Si", 0.1803, 0.7708, 0.2874], ["Zr", 0.5012, 0.8415, 0.1302], ["O", 0.2328, 0.0898, 0.109], ["Si", 0.8942, 0.1299, 0.5854], ["O", 0.76, 0.248, 0.3587], ["Si", 0.2965, 0.3755, 0.1975], ["O", 0.2271, 0.7662, 0.1525], ["O", 0.2523, 0.2879, 0.9089], ["O", 0.8929, 0.6666, 0.6205], ["Si", 0.7151, 0.9009, 0.8128], ["O", 0.0557, 0.3749, 0.9872], ["O", 0.5599, 0.4466, 0.1635], ["Si", 0.0671, 0.9423, 0.6212], ["O", 0.4967, 0.6626, 0.649], ["O", 0.2742, 0.4963, 0.5297], ["O", 0.2153, 0.654, 0.3588], ["O", 0.6364, 0.0141, 0.8012], ["O", 0.7878, 0.8884, 0.4054], ["O", 0.7665, 0.1179, 0.638], ["O", 0.5685, 0.8681, 0.5979], ["Zr", 0.6758, 0.3668, 0.4692], ["O", 0.895, 0.317, 0.1333], ["O", 0.5473, 0.7964, 0.2989], ["O", 0.9145, 0.1046, 0.4468], ["Si", 0.5337, 0.6114, 0.5241], ["Zr", 0.6123, 0.1616, 0.7168], ["Si", 0.114, 0.2747, 0.9082], ["O", 0.9456, 0.588, 0.3073], ["O", 0.0604, 0.1076, 0.2634], ["O", 0.8915, 0.5345, 0.0347], ["O", 0.3991, 0.8337, 0.7625], ["O", 0.4051, 0.2856, 0.1845], ["O", 0.8926, 0.6773, 0.8368], ["O", 0.2036, 0.9778, 0.6475], ["O", 0.784, 0.724, 0.0264], ["Zr", 0.3426, 0.0177, 0.7378]]}, "structure_after_r2scan": {"lattice_angstrom": [[11.425, -0.069, -0.029], [-0.069, 11.458, 0.147], [-0.029, 0.147, 11.728]], "sites_fractional": [["Zr", 0.9185, 0.7061, 0.1761], ["O", 0.8232, 0.0856, 0.2451], ["O", 0.0416, 0.9131, 0.4964], ["Si", 0.7024, 0.1429, 0.2872], ["Si", 0.3723, 0.3105, 0.8307], ["Zr", 0.9403, 0.9535, 0.3602], ["O", 0.0766, 0.1482, 0.9557], ["Si", 0.8733, 0.4939, 0.3676], ["Si", 0.1501, 0.7874, 0.0332], ["O", 0.1556, 0.3001, 0.59], ["Si", 0.5389, 0.3167, 0.2193], ["O", 0.2257, 0.7575, 0.92], ["O", 0.3405, 0.3763, 0.7086], ["Si", 0.774, 0.8677, 0.0459], ["Si", 0.2985, 0.5513, 0.4018], ["Si", 0.2842, 0.3612, 0.5826], ["O", 0.6037, 0.2334, 0.553], ["O", 0.0389, 0.7041, 0.0517], ["Si", 0.524, 0.7827, 0.698], ["O", 0.0475, 0.2954, 0.7847], ["O", 0.0337, 0.8331, 0.712], ["O", 0.876, 0.8773, 0.1403], ["O", 0.5074, 0.661, 0.1262], ["Si", 0.1906, 0.1451, 0.2295], ["O", 0.9244, 0.2703, 0.5996], ["O", 0.6207, 0.7817, 0.8014], ["Si", 0.9189, 0.3929, 0.0249], ["O", 0.4309, 0.6063, 0.4188], ["O", 0.1085, 0.922, 0.0188], ["O", 0.3567, 0.2738, 0.5063], ["O", 0.4064, 0.9628, 0.203], ["O", 0.8063, 0.4674, 0.7183], ["O", 0.8331, 0.4928, 0.5053], ["O", 0.4177, 0.6373, 0.8995], ["Zr", 0.6089, 0.6193, 0.2726], ["Zr", 0.4545, 0.5173, 0.0208], ["O", 0.4643, 0.0788, 0.6246], ["O", 0.572, 0.4757, 0.5431], ["O", 0.2622, 0.0321, 0.8902], ["O", 0.3065, 0.4509, 0.3098], ["Si", 0.0377, 0.3341, 0.6536], ["O", 0.6205, 0.0645, 0.3714], ["O", 0.8357, 0.3494, 0.921], ["O", 0.0409, 0.8057, 0.2796], ["Zr", 0.6175, 0.8768, 0.4286], ["Si", 0.8145, 0.6189, 0.9401], ["O", 0.6323, 0.6819, 0.4571], ["O", 0.7909, 0.9185, 0.9176], ["O", 0.1821, 0.2875, 0.2133], ["O", 0.4238, 0.8571, 0.9748], ["Si", 0.1694, 0.0471, 0.9917], ["O", 0.6553, 0.3122, 0.79], ["O", 0.4561, 0.389, 0.9098], ["Si", 0.3455, 0.9728, 0.3236], ["O", 0.6514, 0.9108, 0.092], ["O", 0.707, 0.5325, 0.8974], ["Zr", 0.4688, 0.1536, 0.4668], ["O", 0.0192, 0.4746, 0.6403], ["O", 0.9946, 0.0571, 0.6602], ["O", 0.2454, 0.8765, 0.3475], ["O", 0.288, 0.1055, 0.3267], ["O", 0.7343, 0.4791, 0.3275], ["O", 0.5417, 0.3169, 0.359], ["Si", 0.3645, 0.7652, 0.8928], ["O", 0.4295, 0.1846, 0.8018], ["O", 0.7474, 0.6862, 0.225], ["O", 0.8078, 0.8621, 0.7106], ["O", 0.6242, 0.2092, 0.1869], ["O", 0.9558, 0.3807, 0.3665], ["Si", 0.8912, 0.5305, 0.6268], ["Si", 0.9093, 0.7647, 0.7241], ["Si", 0.7447, 0.4103, 0.8313], ["Zr", 0.9321, 0.2335, 0.2878], ["O", 0.435, 0.9747, 0.4296], ["O", 0.3038, 0.4679, 0.0903], ["Si", 0.1795, 0.7718, 0.2841], ["Zr", 0.4983, 0.8431, 0.1283], ["O", 0.2268, 0.0892, 0.1113], ["Si", 0.8957, 0.13, 0.5893], ["O", 0.7625, 0.25, 0.3599], ["Si", 0.295, 0.376, 0.1963], ["O", 0.2294, 0.7691, 0.1522], ["O", 0.2488, 0.2915, 0.8986], ["O", 0.896, 0.6702, 0.6237], ["Si", 0.7104, 0.8975, 0.8047], ["O", 0.0543, 0.377, 0.9878], ["O", 0.5627, 0.4469, 0.1638], ["Si", 0.0724, 0.9447, 0.6273], ["O", 0.4901, 0.6581, 0.6437], ["O", 0.2667, 0.4908, 0.5235], ["O", 0.2109, 0.6518, 0.3549], ["O", 0.6221, 0.0055, 0.7956], ["O", 0.7908, 0.8854, 0.4029], ["O", 0.7688, 0.1116, 0.6451], ["O", 0.5686, 0.8653, 0.595], ["Zr", 0.6774, 0.3672, 0.4691], ["O", 0.899, 0.3217, 0.1423], ["O", 0.5478, 0.7964, 0.2958], ["O", 0.9151, 0.1054, 0.4536], ["Si", 0.5312, 0.6073, 0.5229], ["Zr", 0.6124, 0.1604, 0.7144], ["Si", 0.1087, 0.2788, 0.9068], ["O", 0.9447, 0.5984, 0.3115], ["O", 0.0607, 0.1042, 0.2727], ["O", 0.8872, 0.5345, 0.0336], ["O", 0.3985, 0.8289, 0.7611], ["O", 0.4039, 0.2851, 0.1861], ["O", 0.8919, 0.6802, 0.839], ["O", 0.2098, 0.9802, 0.6537], ["O", 0.7748, 0.723, 0.0205], ["Zr", 0.3476, 0.0182, 0.7469]]}, "run_times": ["r²SCAN and HSE06 on the channel in our DFT code, 2 runs (3 to 12 atoms): 22 to 28 s each on 16 vCPUs (AMD EPYC, Intel Xeon).", "melt, quench and vibrations of the glass with PET-MAD, 6 runs (111 atoms): 1,100 to 2,789 s each on 4 vCPUs (AMD EPYC, Intel Xeon).", "r²SCAN relaxation of the glass in our DFT code, 6 runs (111 atoms): 137 to 367 s each on 16 vCPUs (AMD EPYC, Intel Xeon).", "levels of the glass in our DFT code, once with HSE06 and twice with dielectric-dependent PBE0, 6 runs (111 atoms): 236 to 490 s each on 16 vCPUs (AMD EPYC, Intel Xeon).", "melt and quench of the film with PET-MAD, 16 runs (132 atoms): 725 to 1,643 s each on 4 vCPUs (AMD EPYC, Intel Xeon).", "relaxation of the sheet on the film with PET-MAD and D3, 16 runs (168 atoms): 282 to 902 s each on 4 vCPUs (AMD EPYC, Intel Xeon).", "r²SCAN+rVV10 relaxation of the stack in our DFT code, 16 runs (168 atoms): 51 to 141 s each on 16 vCPUs (AMD EPYC, Intel Xeon)."]}